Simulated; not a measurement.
{"step": "Al(CH3)* + H* → Al* + CH4*", "face": "θ-CuAl₂(101)", "about": "Part of a network of reactions for the thermal atomic layer deposition of CuAl2 on itself. The slab was cut from the crystal at rev-vdW-DF2's lattice (a = 6.044, c = 4.870 Å), and is 6.3 Å thick, with its lowest 42% of atoms held and Al and Cu outermost. In rev-vdW-DF2 its surface energy is 20% above that of the lowest face that was tried, (001), at chemical potentials midway between those of the film's equilibria with its two neighbouring solids. In rev-vdW-DF2's tests of this slab with Cl, CO and an adatom, a finer k-mesh than the energies' moved an energy of adsorption by up to 0.03 eV (2.5%), a wider cell (where the site was the same) by 0.01 eV (1.1%), and more held layers by 0.11 eV (10.4%), where the percentages are of those energies' mean size. By rev-vdW-DF2's static energies this ending would take up more Al even at the film's Al-poor limit, so a lone fragment here binds to a face that would probably be partly covered. The film is taken to be this form of the crystal, though it may grow in another, or be amorphous.", "method": "Plane-wave PAW DFT in our DFT code. rev-vdW-DF2 made the structures and vibrations, from starts that learned potentials proposed, and r²SCAN+rVV10, optB88-vdW and RPBE are single points on those structures. optB88-vdW is close kin to rev-vdW-DF2, so their agreement shows little, and RPBE has no dispersion, so it binds large fragments too weakly. A star marks what is adsorbed. Each fragment is alone in its cell on a clean face, where a film that grows is crowded and rough. Energies are electronic, with no zero-point energy unless they say so. The slab is Al48Cu24, with its lowest 30 atoms held, in a cell of 1.41 nm² by 25 Å, with a dipole correction. Its k-mesh is 2×2 shifted for structures and 3×3 shifted for energies, which are extrapolated from a Gaussian smearing of 0.2 eV. Each energy had a search for lower electronic states. rev-vdW-DF2's also tested for a magnet, and the other methods have spin only where it found one. Wavenumbers are with the slab held still, so by the reduced mass the stretch of a bond to one of its atoms is too low, by up to about half where that atom is much the lighter. Reactants and products are each at their lowest found, and apart, from runs that aren't among those timed here. Atoms count as bonded within 1.22 times the sum of their covalent radii plus 0.1 Å, and hollows of different stacking aren't told apart.", "search": "The learned potential PET-MAD began 18 scans and 40 guesses with the bonds half made, and refined the lowest, which it also tried at 24 other places. Another learned potential climbed from 32 copies of the lowest tops. DFT tried 3 of the lowest paths, and a lower one may exist. Moves between sites and conformers are taken to be faster than the step. One calculator jumped between all these structures, which is the likely cause of any warning on its trajectory's energy.", "known_errors": ["Against 15 barriers of small molecules on Ru, Rh, Ir and NiAl, derived from measurements (three are those of functionals that match molecular beams, one of them RPBE), the mean absolute error was 0.41 eV (46% of the mean size) in rev-vdW-DF2, 0.50 (55%) in r²SCAN+rVV10, 0.35 (39%) in optB88-vdW and 0.16 (18%) in RPBE. On average rev-vdW-DF2 put the 7 from the gas 0.56 eV (77%) too low, the 5 splittings on the surface 0.29 eV (31%) too low and the 3 recombinations 0.28 eV (22%) too high. In rev-vdW-DF2, 29 differences between them of over 0.2 eV (0.87 on average) were 58% off, and 86% had the right sign. So rev-vdW-DF2 missed our pass mark (0.2 eV and 25%, with differences under 50% off and 85% right in sign). RPBE met it. Trends between faces are barely tested. No measured case had a halogen, a precursor or a large ligand, or was on Mo or a silicide.", "In all 26 whole reactions that were checked against tabulated enthalpies (of metal halides, carbonyls and RuO₄), all four methods put the way from the gaseous precursor to the film too far uphill, by a mean 1.6 to 1.9 eV a molecule (47% to 57% of the mean size). Their spread doesn't show this error, and how it's shared among the steps is unknown.", "A random 162 steps were searched again on PET-MAD alone, about three times as hard and from another seed. In rev-vdW-DF2 its top was over 0.1 eV lower (about 14% of a typical barrier) in 24, and that much higher in 11. Only 10 of the lower ones were converged saddles that lead to the products, and those were at most 0.5 eV lower.", "As a test of the program alone, VASP made r²SCAN+rVV10 single points on the same structures for 1099 steps of smaller fragments without spin. Its barriers differed from our DFT code's by a mean 0.004 eV (0.6% of their mean size), and by at most 0.03."], "outcome": "The top is a saddle that was converged on DFT's forces, with a negative curvature along its mode. DFT relaxations from its two sides gave the structures before and after it. Those could stop at 0.05 eV/Å, so either may be a shelf and no true minimum.", "top_above_the_reactants_eV": {"rev-vdW-DF2": 1.63, "r²SCAN+rVV10": 1.76, "optB88-vdW": 1.69, "RPBE": 1.67, "range": "0.13 eV, 8% of their mean size (0.13 eV without RPBE)"}, "reaction_energy_eV": {"rev-vdW-DF2": -0.06, "r²SCAN+rVV10": 0.11, "optB88-vdW": -0.07, "RPBE": -0.14, "range": "0.25 eV, of values near zero (0.18 eV without RPBE)", "signs": "differ"}, "rates": {"about": "By transition-state theory, at kT/h over the highest in free energy of the top and the two sides, with no tunnelling, diffusion or count of equivalent paths. Where two fragments meet, a constant is per site, and is to be multiplied by both coverages. The adsorbate's atoms vibrate harmonically on a rigid slab, with imaginary modes and those under 50 cm⁻¹ raised to that, which understates the entropy of what is loosely bound.", "°C": [200, 300, 400], "forward": {"rev-vdW-DF2_zero_point_change_to_the_top_eV": -0.04, "rev-vdW-DF2_prefactor_over_the_top_at_300_°C_per_s": "4.0e+12", "log10_rate_constant_per_s": {"rev-vdW-DF2": [-4.3, -1.4, 0.8], "r²SCAN+rVV10": [-5.8, -2.5, -0.2], "optB88-vdW": [-5.0, -1.9, 0.3], "RPBE": [-4.8, -1.7, 0.5], "range": [1.5, 1.1, 1.0], "range_without_RPBE": [1.5, 1.1, 1.0]}}, "backward": {"rev-vdW-DF2_zero_point_change_to_the_top_eV": -0.15, "rev-vdW-DF2_prefactor_over_the_top_at_300_°C_per_s": "4.6e+10", "log10_rate_constant_per_s": {"rev-vdW-DF2": [-5.7, -2.9, -0.9], "r²SCAN+rVV10": [-5.3, -2.5, -0.6], "optB88-vdW": [-6.4, -3.5, -1.4], "RPBE": [-6.9, -3.9, -1.7], "range": [1.6, 1.4, 1.1], "range_without_RPBE": [1.1, 1.0, 0.8]}}}, "in_rev-vdW-DF2": {"apart": {"Al(CH3)*": "Al to 5 Al and 1 Cu", "H*": "H to 1 Al and 1 Cu", "Al*": "Al to 5 Al and 1 Cu", "CH4*": "no bond to the slab"}, "along_the_path": {"before": {"eV_against_the_top_on_the_structures_mesh": -1.42, "parting_Al1–C2_Å": 1.97, "forming_C2–H6_Å": 2.84, "bonded": "Al to 4 Al and 1 Cu; H to 1 Al"}, "top": {"eV_against_the_top_on_the_structures_mesh": 0.0, "parting_Al1–C2_Å": 2.16, "forming_C2–H6_Å": 1.52, "bonded": "Al to 5 Al and 1 Cu"}, "after": {"eV_against_the_top_on_the_structures_mesh": -1.64, "parting_Al1–C2_Å": 3.75, "forming_C2–H6_Å": 1.1, "bonded": "Al to 5 Al and 1 Cu"}}, "at_the_top": {"bonds_to_the_slab_Å": {"Al1–Cu(s)": [2.44], "Al1–Al(s)": [2.7, 2.75, 2.79, 2.87, 3.01]}, "own_bonds_Å": {"Al1–C2": 2.16, "C2–H3": 1.1, "C2–H4": 1.1, "C2–H5": 1.11, "Al1–H6": 1.76}, "bader_charge_e": 0.12, "bader_charges_e": {"Al1": 0.92, "C2": -0.49, "H3": 0.05, "H4": 0.04, "H5": 0.04, "H6": -0.44}, "work_function_eV": {"clean": 4.6, "with_it": 4.19}, "d_band_centre_of_the_bonded_atoms_when_clean_eV": -3.3, "largest_move_of_a_slab_atom_Å": 0.31, "wavenumbers_cm-1": "1377i 57 60 138 164 179 211 412 438 749 837 1104 1325 1386 1446 2899 3000 3051", "structure_Å": "Al1 0.00 0.00 0.76; C2 -0.46 -0.49 2.82; H3 -0.67 -1.47 3.28; H4 -1.18 0.26 3.16; H5 0.57 -0.22 3.12; H6 -1.08 -1.13 1.58; Al(s) 0.22 0.11 -1.98; Al(s) -1.77 1.63 -0.65; Al(s) 1.26 -2.30 -0.72; Cu(s) 2.23 0.03 -0.23; Al(s) 1.08 2.35 -0.02; Al(s) -2.12 -1.74 -0.06"}}, "run_times": ["a search for a fragment's poses with the learned potential PET-MAD (77 atoms): 172 s on 16 vCPUs (AMD EPYC).", "a search for a step's saddles with the learned potential PET-MAD (78 atoms): 1,636 s on 16 vCPUs (Intel Xeon).", "rev-vdW-DF2 search for a saddle and its ends in our DFT code, with the learned potential PET-MAD choosing the steps (78 atoms): 1,201 s on 16 vCPUs (Intel Xeon).", "rev-vdW-DF2 relaxation of a slab in our DFT code (72 atoms): 53 s on 16 vCPUs (Intel Xeon).", "rev-vdW-DF2 single point on a slab in our DFT code, with a search for lower electronic states, 3 runs (72 to 78 atoms): 18 to 295 s each on 16 vCPUs (AMD EPYC, Intel Xeon).", "r²SCAN+rVV10 single point on a slab in our DFT code, with a search for lower electronic states, 2 runs (72 to 78 atoms): 155 to 322 s each on 16 vCPUs (AMD EPYC, Intel Xeon).", "optB88-vdW single point on a slab in our DFT code, with a search for lower electronic states, 2 runs (72 to 78 atoms): 32 to 66 s each on 16 vCPUs (Intel Xeon).", "RPBE single point on a slab in our DFT code, with a search for lower electronic states, 2 runs (72 to 78 atoms): 27 to 69 s each on 16 vCPUs (AMD EPYC, Intel Xeon).", "searches for saddles and their ends with a learned potential, and not DFT (78 atoms): 19 s on one shared H100.", "rev-vdW-DF2 force constants of an adsorbate by finite differences in our DFT code (78 atoms): 519 s on 16 vCPUs (AMD EPYC)."]}